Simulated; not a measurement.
{"series": "A free film of polar orthorhombic (Pca2₁) ZrO2 with (011) faces, 8 layers of cations thick, at its crystal's own lattice, with n × (H2O taken up) on each face of the cell", "what_changes": "the number n", "about": "These values are gathered from the members' own records, and the series may have further members that aren't given here. A pair of members is compared in the methods that have both. The methods disagree on it if two put it in opposite orders, each by more than any stated margin, and it's otherwise too close to tell if one is within that margin. Signs are counted likewise. A percentage is null where the mean size is within the margin. Agreement between methods doesn't show that they're right.", "quantities": [{"quantity": "the film's energy over the compound's usual crystal, against free H2O at 0 K, in meV per cation", "methods_and_checks": ["Single points, in VASP unless another code is named, on r²SCAN+rVV10 structures that the learned potential PET-MAD searched, at 0 K with static nuclei. One-shot HSE06 is HSE06's energy and levels on r²SCAN+rVV10's orbitals, without self-consistency. r²SCAN+rVV10's adsorption energies of water, with no vibrations, against 10 heats measured on oxides' powders: 39% off on average (our mark is 25%), and 10 are too large in size; the changes between them are 59% off (mark 50%), and 26 of 33 go the right way. This missed our marks. r²SCAN+rVV10's adsorption energies of water and ammonia, with no vibrations, against 6 from thermal desorption off single faces of TiO2 and MgO: 24% off on average (our mark is 25%), and 5 are too large in size; the changes between them are 40% off (mark 50%), and 6 of 6 go the right way. This met our marks. r²SCAN+rVV10's surface energies with water, against 7 measured on powders: 62% off on average (our mark is 25%), and 0 are too large in size; the changes between them are 92% off (mark 50%), and 13 of 17 go the right way. This missed our marks. A search with twice the effort, from another seed, found a lower form, by over 0.02 J/m², in 3 of 34 films with an ending or moved ions that keep their phase. The largest gain was 0.09 J/m², or 8% of their mean surface energy. The records give the forms so found, but a film with no such start may have missed as much."], "members": [{"member": "n = 1", "note": "A film that we count as having left this phase is 0.13 J/m² lower in r²SCAN+rVV10. Its faces have over 11 μC/cm² of uncancelled charge. Any faces with which it leaves its phase are passed over, so its faces needn't be those that it has at other thicknesses. The bare film that its change counts from is only metastable, 0.37 J/m² over one that has left the phase, in r²SCAN+rVV10.", "r²SCAN+rVV10": 362.5, "r²SCAN": 320.7, "PBEsol": 301.4, "LDA": 314.1, "one-shot HSE06": 309.3}, {"member": "n = 2", "note": "A film that we count as having left this phase is 0.09 J/m² lower in r²SCAN+rVV10. Its faces have over 11 μC/cm² of uncancelled charge. The bare film that its change counts from is only metastable, 0.37 J/m² over one that has left the phase, in r²SCAN+rVV10.", "r²SCAN+rVV10": 180.0, "r²SCAN": 154.3, "PBEsol": 135.9, "LDA": 105.1, "one-shot HSE06": 161.5}, {"member": "n = 3", "note": "Its faces have over 11 μC/cm² of uncancelled charge. The bare film that its change counts from is only metastable, 0.37 J/m² over one that has left the phase, in r²SCAN+rVV10.", "r²SCAN+rVV10": 46.4, "r²SCAN": 43.4, "PBEsol": 27.4, "LDA": -64.4, "one-shot HSE06": 78.9}, {"member": "n = 4", "note": "Its faces have over 11 μC/cm² of uncancelled charge. The bare film that its change counts from is only metastable, 0.37 J/m² over one that has left the phase, in r²SCAN+rVV10. Some of its molecules are on no cation, and its levels depend on how those are turned, so they aren't compared.", "r²SCAN+rVV10": -60.9, "r²SCAN": -50.1, "PBEsol": -75.4, "LDA": -206.4, "one-shot HSE06": 0.3}, {"member": "n = 5", "note": "Its faces have over 11 μC/cm² of uncancelled charge. The bare film that its change counts from is only metastable, 0.37 J/m² over one that has left the phase, in r²SCAN+rVV10. Some of its molecules are on no cation, and its levels depend on how those are turned, so they aren't compared.", "r²SCAN+rVV10": -156.4, "r²SCAN": -131.6, "PBEsol": -171.3, "LDA": -347.2, "one-shot HSE06": -66.2}], "agreement": {"margin": 3.0, "all methods": {"on_each_member's_sign": {"agree": 3, "disagree": 1, "too_close_to_tell": 1}, "on_each_pair's_order": {"agree": 10, "disagree": 0}}, "r²SCAN against r²SCAN+rVV10": {"on_each_member's_sign": {"agree": 5, "disagree": 0}, "on_each_pair's_order": {"agree": 10, "disagree": 0}, "mean_difference": -6.98, "mean_absolute_difference_as_percent_of_the_mean_size": 13.2, "mean_absolute_difference_in_changes_between_members_as_percent_of_their_mean_size": 13.3}, "PBEsol against r²SCAN+rVV10": {"on_each_member's_sign": {"agree": 5, "disagree": 0}, "on_each_pair's_order": {"agree": 10, "disagree": 0}, "mean_difference": -30.7, "mean_absolute_difference_as_percent_of_the_mean_size": 19.1, "mean_absolute_difference_in_changes_between_members_as_percent_of_their_mean_size": 9.6}, "LDA against r²SCAN+rVV10": {"on_each_member's_sign": {"agree": 4, "disagree": 1}, "on_each_pair's_order": {"agree": 10, "disagree": 0}, "mean_difference": -114.0, "mean_absolute_difference_as_percent_of_the_mean_size": 70.8, "mean_absolute_difference_in_changes_between_members_as_percent_of_their_mean_size": 27.8}, "one-shot HSE06 against r²SCAN+rVV10": {"on_each_member's_sign": {"agree": 4, "disagree": 0, "too_close_to_tell": 1}, "on_each_pair's_order": {"agree": 10, "disagree": 0}, "mean_difference": 22.4, "mean_absolute_difference_as_percent_of_the_mean_size": 31.7, "mean_absolute_difference_in_changes_between_members_as_percent_of_their_mean_size": 28.7}}}, {"quantity": "the film's gap, in eV", "methods_and_checks": ["Single points, in VASP unless another code is named, on r²SCAN+rVV10 structures that the learned potential PET-MAD searched, at 0 K with static nuclei. One-shot HSE06 is HSE06's energy and levels on r²SCAN+rVV10's orbitals, without self-consistency. The crystals' ionisation energies in HSE06, one-shot or self-consistent, against 9 from photoemission on oxides and GaN: 7% off on average (our mark is 10%), and 3 are too large in size; the changes between them are 71% off (mark 50%), and 24 of 27 go the right way. This missed our marks. A search with twice the effort, from another seed, found a lower form, by over 0.02 J/m², in 3 of 34 films with an ending or moved ions that keep their phase. The largest gain was 0.09 J/m², or 8% of their mean surface energy. The records give the forms so found, but a film with no such start may have missed as much. With hydrogen on the faces, the levels depend on which of several nearly tied arrangements is lowest. In 33 of our first 94 watered films with several forms, those within 0.1 eV of each other differed by over 0.5 eV in the vacuum's step, and by up to 1.9 eV, or 30% of an ionisation energy. One-shot gaps are wider than self-consistent ones by 10% in TiO2, 32% in CeO2, and within 5% of them in our other compounds that had both."], "members": [{"member": "n = 1", "note": "A film that we count as having left this phase is 0.13 J/m² lower in r²SCAN+rVV10. Its faces have over 11 μC/cm² of uncancelled charge. Any faces with which it leaves its phase are passed over, so its faces needn't be those that it has at other thicknesses. The bare film that its change counts from is only metastable, 0.37 J/m² over one that has left the phase, in r²SCAN+rVV10.", "r²SCAN+rVV10": 3.22, "one-shot HSE06": 4.46}, {"member": "n = 2", "note": "A film that we count as having left this phase is 0.09 J/m² lower in r²SCAN+rVV10. Its faces have over 11 μC/cm² of uncancelled charge. The bare film that its change counts from is only metastable, 0.37 J/m² over one that has left the phase, in r²SCAN+rVV10.", "r²SCAN+rVV10": 3.28, "one-shot HSE06": 4.43}, {"member": "n = 3", "note": "Its faces have over 11 μC/cm² of uncancelled charge. The bare film that its change counts from is only metastable, 0.37 J/m² over one that has left the phase, in r²SCAN+rVV10.", "r²SCAN+rVV10": 3.0, "one-shot HSE06": 4.25}, {"member": "n = 4", "note": "Its faces have over 11 μC/cm² of uncancelled charge. The bare film that its change counts from is only metastable, 0.37 J/m² over one that has left the phase, in r²SCAN+rVV10. Some of its molecules are on no cation, and its levels depend on how those are turned, so they aren't compared."}, {"member": "n = 5", "note": "Its faces have over 11 μC/cm² of uncancelled charge. The bare film that its change counts from is only metastable, 0.37 J/m² over one that has left the phase, in r²SCAN+rVV10. Some of its molecules are on no cation, and its levels depend on how those are turned, so they aren't compared."}], "agreement": {"margin": 0.05, "one-shot HSE06 against r²SCAN+rVV10": {"on_each_member's_sign": {"agree": 3, "disagree": 0}, "on_each_pair's_order": {"agree": 2, "disagree": 0, "too_close_to_tell": 1}, "mean_difference": 1.21, "mean_absolute_difference_as_percent_of_the_mean_size": 38.3, "mean_absolute_difference_in_changes_between_members_as_percent_of_their_mean_size": 35.7}}}, {"quantity": "the energy of the change from the bare film, against free H2O at 0 K, in eV for each (H2O taken up)", "methods_and_checks": ["Single points, in VASP unless another code is named, on r²SCAN+rVV10 structures that the learned potential PET-MAD searched, at 0 K with static nuclei. One-shot HSE06 is HSE06's energy and levels on r²SCAN+rVV10's orbitals, without self-consistency. r²SCAN+rVV10's adsorption energies of water, with no vibrations, against 10 heats measured on oxides' powders: 39% off on average (our mark is 25%), and 10 are too large in size; the changes between them are 59% off (mark 50%), and 26 of 33 go the right way. This missed our marks. r²SCAN+rVV10's adsorption energies of water and ammonia, with no vibrations, against 6 from thermal desorption off single faces of TiO2 and MgO: 24% off on average (our mark is 25%), and 5 are too large in size; the changes between them are 40% off (mark 50%), and 6 of 6 go the right way. This met our marks. r²SCAN+rVV10's surface energies with water, against 7 measured on powders: 62% off on average (our mark is 25%), and 0 are too large in size; the changes between them are 92% off (mark 50%), and 13 of 17 go the right way. This missed our marks. A search with twice the effort, from another seed, found a lower form, by over 0.02 J/m², in 3 of 34 films with an ending or moved ions that keep their phase. The largest gain was 0.09 J/m², or 8% of their mean surface energy. The records give the forms so found, but a film with no such start may have missed as much."], "members": [{"member": "n = 1", "note": "A film that we count as having left this phase is 0.13 J/m² lower in r²SCAN+rVV10. Its faces have over 11 μC/cm² of uncancelled charge. Any faces with which it leaves its phase are passed over, so its faces needn't be those that it has at other thicknesses. The bare film that its change counts from is only metastable, 0.37 J/m² over one that has left the phase, in r²SCAN+rVV10.", "r²SCAN+rVV10": -1.953, "r²SCAN": -1.825, "PBEsol": -1.722, "LDA": -2.063, "one-shot HSE06": -1.725}, {"member": "n = 2", "note": "A film that we count as having left this phase is 0.09 J/m² lower in r²SCAN+rVV10. Its faces have over 11 μC/cm² of uncancelled charge. The bare film that its change counts from is only metastable, 0.37 J/m² over one that has left the phase, in r²SCAN+rVV10.", "r²SCAN+rVV10": -1.706, "r²SCAN": -1.578, "PBEsol": -1.523, "LDA": -1.868, "one-shot HSE06": -1.454}, {"member": "n = 3", "note": "Its faces have over 11 μC/cm² of uncancelled charge. The bare film that its change counts from is only metastable, 0.37 J/m² over one that has left the phase, in r²SCAN+rVV10.", "r²SCAN+rVV10": -1.494, "r²SCAN": -1.348, "PBEsol": -1.305, "LDA": -1.697, "one-shot HSE06": -1.189}, {"member": "n = 4", "note": "Its faces have over 11 μC/cm² of uncancelled charge. The bare film that its change counts from is only metastable, 0.37 J/m² over one that has left the phase, in r²SCAN+rVV10. Some of its molecules are on no cation, and its levels depend on how those are turned, so they aren't compared.", "r²SCAN+rVV10": -1.335, "r²SCAN": -1.198, "PBEsol": -1.184, "LDA": -1.557, "one-shot HSE06": -1.049}, {"member": "n = 5", "note": "Its faces have over 11 μC/cm² of uncancelled charge. The bare film that its change counts from is only metastable, 0.37 J/m² over one that has left the phase, in r²SCAN+rVV10. Some of its molecules are on no cation, and its levels depend on how those are turned, so they aren't compared.", "r²SCAN+rVV10": -1.221, "r²SCAN": -1.089, "PBEsol": -1.101, "LDA": -1.471, "one-shot HSE06": -0.946}], "agreement": {"margin": 0.03, "all methods": {"on_each_member's_sign": {"agree": 5, "disagree": 0}, "on_each_pair's_order": {"agree": 10, "disagree": 0}}, "r²SCAN against r²SCAN+rVV10": {"on_each_member's_sign": {"agree": 5, "disagree": 0}, "on_each_pair's_order": {"agree": 10, "disagree": 0}, "mean_difference": 0.134, "mean_absolute_difference_as_percent_of_the_mean_size": 8.7, "mean_absolute_difference_in_changes_between_members_as_percent_of_their_mean_size": 2.5}, "PBEsol against r²SCAN+rVV10": {"on_each_member's_sign": {"agree": 5, "disagree": 0}, "on_each_pair's_order": {"agree": 10, "disagree": 0}, "mean_difference": 0.175, "mean_absolute_difference_as_percent_of_the_mean_size": 11.3, "mean_absolute_difference_in_changes_between_members_as_percent_of_their_mean_size": 14.2}, "LDA against r²SCAN+rVV10": {"on_each_member's_sign": {"agree": 5, "disagree": 0}, "on_each_pair's_order": {"agree": 10, "disagree": 0}, "mean_difference": -0.189, "mean_absolute_difference_as_percent_of_the_mean_size": 12.3, "mean_absolute_difference_in_changes_between_members_as_percent_of_their_mean_size": 18.5}, "one-shot HSE06 against r²SCAN+rVV10": {"on_each_member's_sign": {"agree": 5, "disagree": 0}, "on_each_pair's_order": {"agree": 10, "disagree": 0}, "mean_difference": 0.269, "mean_absolute_difference_as_percent_of_the_mean_size": 17.5, "mean_absolute_difference_in_changes_between_members_as_percent_of_their_mean_size": 10.2}}}, {"quantity": "the vacuum's level beside the polarisation's negative face, over that beside its positive one, in eV", "methods_and_checks": ["Single points, in VASP unless another code is named, on r²SCAN+rVV10 structures that the learned potential PET-MAD searched, at 0 K with static nuclei. One-shot HSE06 is HSE06's energy and levels on r²SCAN+rVV10's orbitals, without self-consistency. It hasn't been checked against measurements. A search with twice the effort, from another seed, found a lower form, by over 0.02 J/m², in 3 of 34 films with an ending or moved ions that keep their phase. The largest gain was 0.09 J/m², or 8% of their mean surface energy. The records give the forms so found, but a film with no such start may have missed as much. With hydrogen on the faces, the levels depend on which of several nearly tied arrangements is lowest. In 33 of our first 94 watered films with several forms, those within 0.1 eV of each other differed by over 0.5 eV in the vacuum's step, and by up to 1.9 eV, or 30% of an ionisation energy."], "members": [{"member": "n = 1", "note": "A film that we count as having left this phase is 0.13 J/m² lower in r²SCAN+rVV10. Its faces have over 11 μC/cm² of uncancelled charge. Any faces with which it leaves its phase are passed over, so its faces needn't be those that it has at other thicknesses. The bare film that its change counts from is only metastable, 0.37 J/m² over one that has left the phase, in r²SCAN+rVV10.", "r²SCAN+rVV10": 1.92, "r²SCAN": 1.92, "PBEsol": 1.75, "LDA": 1.77}, {"member": "n = 2", "note": "A film that we count as having left this phase is 0.09 J/m² lower in r²SCAN+rVV10. Its faces have over 11 μC/cm² of uncancelled charge. The bare film that its change counts from is only metastable, 0.37 J/m² over one that has left the phase, in r²SCAN+rVV10.", "r²SCAN+rVV10": 2.05, "r²SCAN": 2.05, "PBEsol": 1.88, "LDA": 1.92}, {"member": "n = 3", "note": "Its faces have over 11 μC/cm² of uncancelled charge. The bare film that its change counts from is only metastable, 0.37 J/m² over one that has left the phase, in r²SCAN+rVV10.", "r²SCAN+rVV10": 2.05, "r²SCAN": 2.05, "PBEsol": 1.85, "LDA": 1.89}], "agreement": {"margin": 0.05, "all methods": {"on_each_member's_sign": {"agree": 3, "disagree": 0}, "on_each_pair's_order": {"agree": 2, "disagree": 0, "too_close_to_tell": 1}}, "r²SCAN against r²SCAN+rVV10": {"on_each_member's_sign": {"agree": 3, "disagree": 0}, "on_each_pair's_order": {"agree": 2, "disagree": 0, "too_close_to_tell": 1}, "mean_difference": 0.0, "mean_absolute_difference_as_percent_of_the_mean_size": 0.0, "mean_absolute_difference_in_changes_between_members_as_percent_of_their_mean_size": 0.0}, "PBEsol against r²SCAN+rVV10": {"on_each_member's_sign": {"agree": 3, "disagree": 0}, "on_each_pair's_order": {"agree": 2, "disagree": 0, "too_close_to_tell": 1}, "mean_difference": -0.18, "mean_absolute_difference_as_percent_of_the_mean_size": 9.0, "mean_absolute_difference_in_changes_between_members_as_percent_of_their_mean_size": 23.1}, "LDA against r²SCAN+rVV10": {"on_each_member's_sign": {"agree": 3, "disagree": 0}, "on_each_pair's_order": {"agree": 2, "disagree": 0, "too_close_to_tell": 1}, "mean_difference": -0.147, "mean_absolute_difference_as_percent_of_the_mean_size": 7.3, "mean_absolute_difference_in_changes_between_members_as_percent_of_their_mean_size": 23.1}}}, {"quantity": "the polar shift in the film's middle, as a percentage of the crystal's", "methods_and_checks": ["Single points, in VASP unless another code is named, on r²SCAN+rVV10 structures that the learned potential PET-MAD searched, at 0 K with static nuclei. One-shot HSE06 is HSE06's energy and levels on r²SCAN+rVV10's orbitals, without self-consistency. It hasn't been checked against measurements. A search with twice the effort, from another seed, found a lower form, by over 0.02 J/m², in 3 of 34 films with an ending or moved ions that keep their phase. The largest gain was 0.09 J/m², or 8% of their mean surface energy. The records give the forms so found, but a film with no such start may have missed as much. With hydrogen on the faces, the levels depend on which of several nearly tied arrangements is lowest. In 33 of our first 94 watered films with several forms, those within 0.1 eV of each other differed by over 0.5 eV in the vacuum's step, and by up to 1.9 eV, or 30% of an ionisation energy."], "members": [{"member": "n = 1", "note": "A film that we count as having left this phase is 0.13 J/m² lower in r²SCAN+rVV10. Its faces have over 11 μC/cm² of uncancelled charge. Any faces with which it leaves its phase are passed over, so its faces needn't be those that it has at other thicknesses. The bare film that its change counts from is only metastable, 0.37 J/m² over one that has left the phase, in r²SCAN+rVV10.", "r²SCAN+rVV10": 61.0}, {"member": "n = 2", "note": "A film that we count as having left this phase is 0.09 J/m² lower in r²SCAN+rVV10. Its faces have over 11 μC/cm² of uncancelled charge. The bare film that its change counts from is only metastable, 0.37 J/m² over one that has left the phase, in r²SCAN+rVV10.", "r²SCAN+rVV10": 61.0}, {"member": "n = 3", "note": "Its faces have over 11 μC/cm² of uncancelled charge. The bare film that its change counts from is only metastable, 0.37 J/m² over one that has left the phase, in r²SCAN+rVV10.", "r²SCAN+rVV10": 63.0}, {"member": "n = 4", "note": "Its faces have over 11 μC/cm² of uncancelled charge. The bare film that its change counts from is only metastable, 0.37 J/m² over one that has left the phase, in r²SCAN+rVV10. Some of its molecules are on no cation, and its levels depend on how those are turned, so they aren't compared.", "r²SCAN+rVV10": 63.0}, {"member": "n = 5", "note": "Its faces have over 11 μC/cm² of uncancelled charge. The bare film that its change counts from is only metastable, 0.37 J/m² over one that has left the phase, in r²SCAN+rVV10. Some of its molecules are on no cation, and its levels depend on how those are turned, so they aren't compared.", "r²SCAN+rVV10": 62.0}]}]}